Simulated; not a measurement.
{"formula": "YRhCuGe2", "space_group": "I-4m2", "property": "plasma frequency and Fermi velocity", "method": {"name": "r²SCAN", "program": "The DFT code and BoltzTraP2 26.3.1", "known_error": "In our tests on 28 metals, its plasma frequencies missed the measured ones by 13% in the median and were mostly too high, most of all in the magnets Fe and FeSn, at 1.7 and 2.6 times the measured."}, "notes": ["BoltzTraP2 interpolated the bands from 264 irreducible k-points. The sums over the Fermi surface are at 300 K, without spin–orbit coupling. The plasma frequency is Drude's, unscreened. All electrons are taken to have one mean free path λ, which isn't calculated. Correlations that make electrons heavier are left out."], "structure": {"cell": {"a": 4.101, "c": 10.209}, "sites": [["Y", "2a", 0, 0, 0], ["Rh", "2c", 0, 0.5, 0.25], ["Cu", "2d", 0, 0.5, 0.75], ["Ge", "4e", 0, 0, 0.3788]], "relaxed_in": "r²SCAN", "starting_structure": "a calculated one from the Alexandria database"}, "values": {"plasma_frequency_eV": 4.81, "rms_fermi_velocity_1e5_m_per_s": 4.69, "resistivity_times_mean_free_path_1e-16_ohm_m2": 11.4, "lowest_plasma_frequency_eV": 4.18, "highest_plasma_frequency_eV": 5.88, "resistivity_times_mean_free_path_along_best_axis_1e-16_ohm_m2": 8.29, "resistivity_times_mean_free_path_along_worst_axis_1e-16_ohm_m2": 14.0}, "ground_state": {"method": "r²SCAN", "program": "dft", "energy_above_hull_meV_per_atom": 63, "magnetic_order": "none"}, "notes_on_the_results": {"notes": ["The plasma frequency is 4.18 eV in the ab plane and 5.88 along c, with a root mean square of 4.81. On their own k-mesh, these sums have 0.69 states per eV and atom at the Fermi level.", "The resistivity times λ is 14.0 × 10⁻¹⁶ Ω m² in the ab plane and 8.29 along c, with a harmonic mean of 11.4."]}, "run_times": {"this_property": ["r²SCAN single point with band energies, 3 runs (5 atoms, 512 k-points): from 12 s (bands at 89 k-points) to 31 s (bands at 320 k-points) on 4 vCPUs (AMD EPYC), summing to 67 s.", "BoltzTraP2, band interpolation and Boltzmann transport, 2 runs (5 atoms, 4 bands): 10 s (89 irreducible k-points) and 12 s (264 irreducible k-points) on 4 vCPUs (Intel Xeon).", "Together these used 5.9 vCPU-minutes."]}}